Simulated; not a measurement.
{"formula": "La15In4Sn", "space_group": "P4/mmm", "property": "magnetic moments under pressure", "method": {"name": "r²SCAN, from cells of slightly less and more volume with the shape and atoms relaxed, at 0 K", "program": "dft", "known_error": "In our tests of r²SCAN on three strongly magnetic metals, the net moment's fall with pressure was within 12% of the measured one in two of them, but three times too small in YFe₂, and in 29 crystals whose d ln m/d ln V was 1 or more, another meta-GGA found no magnetic order in half, and typically differed by a factor of two in the rest."}, "notes": ["The values leave out spin–orbit coupling."], "caution": "The crystal's structure or ground state is in some doubt; see the notes after the results.", "structure": {"cell": {"a": 5.077, "c": 25.332}, "sites": [["La", "1a", 0, 0, 0], ["La", "2e", 0, 0.5, 0.5], ["La", "2g", 0, 0, 0.201], ["La", "2g", 0, 0, 0.3983], ["La", "4i", 0, 0.5, 0.0987], ["La", "4i", 0, 0.5, 0.2993], ["In", "2h", 0.5, 0.5, 0.1995], ["In", "2h", 0.5, 0.5, 0.4001], ["Sn", "1c", 0.5, 0.5, 0]], "relaxed_in": "r²SCAN", "starting_structure": "a calculated one from the Alexandria database"}, "values": {"log_moment_slope_with_log_volume": 14.8, "hydrostatic_bulk_modulus_GPa": 37.0}, "ground_state": {"method": "r²SCAN", "program": "dft", "energy_above_hull_meV_per_atom": 4, "magnetic_order": "ferrimagnetic", "kind_of_order_is_decided_in_this_method": false}, "notes_on_the_results": {"notes": ["With 2% less and more volume (steps of 0.02 in ln V), and the shape and atoms relaxed, in the same magnetic order, the pressure changes by +0.77 and −0.71 GPa, which is a bulk modulus of 37.0 GPa. Each 1% of volume changes a by 0.34% and c by 0.32%.", "The integral of the spin density's size, which is 0.17 μB per atom, changes by −31.94% when squeezed and by +27.18% when stretched, so d ln m/d ln V is 14.78. The net moment changes by −0.294 and +0.318 μB per formula unit.", "The remaining notes are on the crystal's structure and ground state.", "The magnetic order is undecided, since the lowest states are too close to rank with confidence. DFT often gives a metal weak moments that the real one lacks, so this one's may not be real."]}, "run_times": {"this_property": ["r²SCAN relaxation in a fixed cell, 5 runs (20 atoms, 144 k-points, spin-polarised): from 3.1 min (2 steps) to 6.9 min (5 steps) on 16 vCPUs, summing to 24 min."]}}